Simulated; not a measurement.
{"formula": "FePt", "space_group": "P4/mmm", "property": "the elastic constants, and the bulk, shear and Young's moduli, in a hybrid", "method": {"name": "small strains in a hybrid, starting from the crystal as relaxed in B3LYP", "program": "dft", "run_in": "B3LYP", "in_general": "The crystal is strained slightly along each independent direction, in the hybrid that relaxed it and its own magnetic order. Each cell's atoms are relaxed on a coarse k-mesh, and r²SCAN's change of stress on a fine one corrects for that, except in a magnetic or correlated insulator, or where a strain nearly closes r²SCAN's gap. The moduli are Hill's means at 0 K. The DFT code relaxes the crystal and each strained cell's atoms, and gives the stresses. Our own scripts combine them and fit the constants."}, "caution": "Some of these results are doubtful; see the notes after them.", "structure": {"cell": {"a": 2.788, "c": 3.791}, "sites": [["Fe", "1a", 0, 0, 0], ["Pt", "1d", 0.5, 0.5, 0.5]], "relaxed_in": "B3LYP", "starting_structure": "a measured one from the Crystallography Open Database"}, "values": {"bulk_modulus_in_GPa": null, "shear_modulus_in_GPa": null, "Young's_modulus_in_GPa": null}, "notes_on_the_results": {"notes": ["There are no reliable elastic constants in B3LYP. A strained cell lies 1.2 meV per atom lower than it would if its stress were linear in the strain, so the stresses give no reliable elastic constants. That can happen where a strain lets an open shell's orbitals or spins settle into another state, or where the crystal is near an instability.", "A linear fit to the stresses all the same gives, in GPa, C₁₁ = 207, C₁₂ = 85.2, C₁₃ = 145, C₃₃ = 261, C₄₄ = 12.6, C₆₆ = 38.6 (atoms relaxed under strains of about 2%, x along a and y in the plane of a and b). Hill's mean of those gives a bulk modulus of 152 GPa and a shear modulus of 27.3 GPa. These numbers may be far off, and don't count as results."]}, "run_times": {"this_calculation": ["r²SCAN relaxation in a fixed cell for the elastic constants, 5 runs (2 atoms, 18,502 k-points, spin-polarised, 1 step): 22 s to 3.8 min each on 16 vCPUs, summing to 8.0 min.", "B3LYP relaxation in a fixed cell for the elastic constants, 5 runs (2 atoms, 1,372 k-points, spin-polarised, 1 step): 88 s to 3.7 min each on 16 vCPUs, summing to 11 min.", "r²SCAN single point for the elastic constants, 10 runs (2 atoms, spin-polarised): from 10 s (1,372 k-points) to 54 s (18,502 k-points) on 4 vCPUs (AMD EPYC), summing to 3.9 min.", "r²SCAN single point for the elastic constants, 4 runs (2 atoms, 18,502 k-points, spin-polarised): 33 to 83 s each on 16 vCPUs, summing to 3.5 min.", "B3LYP single point for the elastic constants, 4 runs (2 atoms, 1,944 k-points, spin-polarised): 2.4 to 8.4 min each on 16 vCPUs, summing to 18 min.", "Together these used 11 vCPU-hours."]}}